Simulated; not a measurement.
{"formula": "SrV10O15", "space_group": "Cmce", "property": "band gap", "method": {"name": "HSE06, without phonons or spin–orbit coupling", "program": "dft", "known_error": "In our tests on seven magnetic oxides of Ti or V, HSE06's gap was 0.9 to 2.2 eV wider than the measured one."}, "notes": ["HSE06 can hold up moments and open a false gap in a compound that is really a metal, as many with one d electron or a mixed valence are.", "Coordinates of k are in the reciprocal axes of the conventional cell.", "The remaining notes are on the crystal's structure and ground state.", "r²SCAN+U can choose the wrong magnetic order, or give one to a crystal that really has none."], "caution": "The crystal's structure or ground state is in some doubt; see the notes after the results.", "structure": {"cell": {"a": 11.558, "b": 10.16, "c": 9.466}, "sites": [["Sr", "4a", 0, 0, 0], ["V", "8f", 0, 0.1785, 0.3692], ["V", "16g", 0.1246, 0.0853, 0.6431], ["V", "16g", 0.2444, 0.1661, 0.118], ["O", "4b", 0.5, 0, 0], ["O", "8d", 0.2587, 0, 0], ["O", "8e", 0.25, 0.3226, 0.25], ["O", "8f", 0, 0.1523, 0.7608], ["O", "16g", 0.122, 0.2612, 0.0047], ["O", "16g", 0.1252, 0.0875, 0.2561]], "relaxed_in": "r²SCAN+U (U = 1 eV on V)", "starting_structure": "a measured one from the Crystallography Open Database"}, "values": {"band_gap_eV": 1.81, "gap_type": "indirect, but nearly direct", "valence_top_at": "zone-boundary point k = (0.5, 0.5, 0)", "conduction_bottom_at": "Γ", "least_direct_gap_eV": 1.84, "least_direct_gap_at": "Γ", "sizes_of_the_largest_moments_within_atomic_spheres_μB": {"V": 1.77}}, "ground_state": {"method": "r²SCAN+U", "program": "dft", "energy_above_hull_meV_per_atom": 0, "band_gap_eV": 0.84, "magnetic_order": "antiferromagnetic", "kind_of_order_is_decided_in_this_method": false}, "notes_on_the_results": {"notes": ["The remaining notes are on the crystal's structure and ground state.", "The magnetic order is undecided, since the lowest states are too close to rank with confidence.", "In its magnetic order, a distortion strains the crystal by up to 0.3% and shifts atoms by up to 0.01 Å, which is averaged out in the structure that is given."]}, "run_times": {"this_property": ["HSE06 single point with band energies (52 atoms, 16 k-points, bands at 2 k-points, spin-polarised): 21 min on 32 vCPUs (AMD EPYC)."]}}